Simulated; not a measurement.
{"formula": "Yb3Sn5", "space_group": "Cmcm", "property": "Mössbauer parameters", "of": {"nucleus": "119Sn"}, "method": {"name": "r²SCAN", "program": "dft", "known_error": "In our tests its isomer shifts missed 27 measured ones by 0.12 mm/s on average, and its splittings were typically a quarter off, and too large for tin(II)."}, "notes": ["The parameters are for atoms at rest. Velocities are for the γ ray of 23.87 keV. The splitting has the sign of eQVzz, for the excited level's tabulated quadrupole moment Q of −132 mb (Stone, IAEA, INDC(NDS)-0833, 2021). A site's number counts its element's sites in the structure's order.", "The isomer shift is against CaSnO₃ or SnO₂, from the density at the nucleus by a straight line that is fitted to the measured shifts of 27 sites. How well it ranks similar crystals hasn't been tested.", "Spin–orbit coupling is left out, which can move the gradients at and beside Yb and Sn. In our tests it moved some heavy elements' by next to nothing, and Bi's in Bi₂Se₃ by over half.", "Where the asymmetry is near 1, the signs and Vzz's axis say little.", "The remaining notes are on the crystal's structure and ground state.", "r²SCAN binds trivalent Yb too weakly, by about 0.6 eV for each Yb atom beyond its usual error, and divalent YbCl₂ by 0.4, in our tests against measurement. It also puts Yb's filled 4f levels too high, which narrows the gap of a compound of divalent Yb or closes it."], "caution": "The crystal's structure or ground state is in some doubt; see the notes after the results.", "values": {"sites": {"Sn1": {"isomer_shift_mm_per_s": 2.33, "quadrupole_splitting_mm_per_s": 0.57, "Vzz_1e21_V_per_m2": -6.87, "asymmetry": 0.18, "Vzz_axis": "along c"}, "Sn2": {"isomer_shift_mm_per_s": 2.17, "quadrupole_splitting_mm_per_s": 0.92, "Vzz_1e21_V_per_m2": -9.76, "asymmetry": 0.94, "Vzz_axis": "towards a neighbouring Yb"}, "Sn3": {"isomer_shift_mm_per_s": 2.18, "quadrupole_splitting_mm_per_s": -0.57, "Vzz_1e21_V_per_m2": 6.06, "asymmetry": 0.9, "Vzz_axis": "at 53° to its shortest bond (to Sn)"}}, "mean_isomer_shift_mm_per_s": 2.2}, "structure": {"cell": {"a": 10.136, "b": 8.131, "c": 10.258}, "sites": [["Yb", "4c", 0, 0.1258, 0.25], ["Yb", "8e", 0.2939, 0, 0], ["Sn", "4c", 0, 0.5171, 0.25], ["Sn", "8f", 0, 0.1936, 0.5443], ["Sn", "8g", 0.2144, 0.7807, 0.25]], "relaxed_in": "r²SCAN", "starting_structure": "a measured one from the Crystallography Open Database"}, "ground_state": {"method": "r²SCAN", "program": "dft", "energy_above_hull_meV_per_atom": 0, "magnetic_order": "none"}, "notes_on_the_results": {"notes": ["By Löwdin's projections, Sn1's valence shell holds 1.35 s and 2.54 p electrons, of which the p orbital along the axis of Vzz holds 0.92 electrons, and the two across it 0.81 each on average; Sn2's valence shell holds 1.28 s and 2.62 p electrons, of which the p orbital along the axis of Vzz holds 0.96 electrons, and the two across it 0.83 each on average; Sn3's valence shell holds 1.30 s and 2.66 p electrons, of which the p orbital along the axis of Vzz holds 0.81 electrons, and the two across it 0.93 each on average. These counts move charge from anions to cations, so they compare only between sites with like neighbours, and to about 0.03 electron. In our tests an imbalance of under 0.2 electron followed the gradient poorly. In a few test crystals an s electron was worth about +3.6 mm/s of shift, and a p electron −0.4.", "The remaining notes are on the crystal's structure and ground state.", "Learned potentials relaxed some other structures of this formula and put them higher, and DFT didn't calculate them, so one may still be lower.", "Spin–orbit coupling takes the ground state's density of states at the Fermi level from 0.54 to 1.09 per eV per atom. So large a change may come from a sharp peak, and is then unreliable."]}, "run_times": {"this_property": ["r²SCAN single point with electric field gradients, 2 runs (16 atoms): 29 s (216 k-points) and 62 s (500 k-points) on 16 vCPUs (AMD EPYC).", "r²SCAN single point (16 atoms, 216 k-points): 45 s on 16 vCPUs (AMD EPYC).", "Together these used 36 vCPU-minutes."]}}